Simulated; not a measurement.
{"formula": "CuGePS", "space_group": "R3m", "property": "surface energy and work function", "of": {"face": "(0 1 -1 2)", "terminations": ["PS, with CuGe at 0.73 Å beneath it as cut", "CuGe, with PS at 0.73 Å beneath it as cut"]}, "method": {"name": "r²SCAN on a slab", "program": "dft", "known_error": "In our r²SCAN tests, work functions were 0.2 eV too low on average and up to 0.7 (37 faces of 16 crystals), and five elements' mean surface energies within 21% of measurement; compounds' are untested."}, "notes": ["The surface stress is rough: in our test on one face of a metal, it went from 0.8 to 1.9 N/m with the mesh and the thickness.", "The cut breaks 4.1 Cu–S (2.28 Å) and 4.1 Ge–P (2.38 Å) bonds per nm², for the two new faces together.", "The slab's two sides differ, so its energy and stress are their means, and any pair of numbers is in the order of the terminations.", "The slab is bare and stoichiometric. A learned potential (PET-OMat) chose its cut and starting positions, from which r²SCAN relaxed it, with its middle held. A reconstruction may have been missed, and no other thickness was tried.", "The remaining notes are on the crystal's structure and ground state.", "r²SCAN puts Cu's and Ag's filled d levels too high, so such a compound's gap is typically 0.6 to 1.1 eV too narrow, and can close."], "values": {"mean_surface_energy_J_per_m2": 0.71, "work_function_eV": [6.17, 5.23], "mean_tensile_surface_stress_averaged_over_directions_N_per_m": 1.1, "outer_atoms_move_out_from_slab_middle_A": [{"S": -0.01, "P": 0.06}, {"Ge": 0.37, "Cu": -0.58}]}, "structure": {"cell": {"a": 3.747, "c": 18.463}, "sites": [["Cu", "3a", 0, 0, 0], ["Ge", "3a", 0, 0, 0.4928], ["P", "3a", 0, 0, 0.8798], ["S", "3a", 0, 0, 0.3731]], "relaxed_in": "r²SCAN", "starting_structure": "a calculated one, made by putting other elements into a structure from the Materials Project or the Crystallography Open Database and relaxing it with the learned potential PET-OMat", "slab": {"atoms": 20, "thickness_A": 15.3, "surface_cell": {"a": 3.75, "b": 6.52, "gamma": 90.0}}}, "ground_state": {"method": "r²SCAN", "program": "dft", "energy_above_hull_meV_per_atom": 0, "magnetic_order": "none"}, "run_times": {"this_property": ["The learned potential PET-OMat, first guess at the structure, which DFT may not use (4 atoms): 8 s on 4 vCPUs (AMD EPYC).", "The learned potential PET-OMat, screening and relaxations of candidate slabs, 3 runs (at most 112 atoms): from 39 s (1 face) to 95 s (12 faces) on 16 vCPUs (Intel Xeon), summing to 3.2 min.", "r²SCAN relaxation in a fixed cell, 3 runs (cell with vacuum): from 9 s (12 atoms, 100 k-points, 5 steps) to 2.5 min (40 atoms, 30 k-points, 9 steps) on 16 vCPUs (AMD EPYC), summing to 3.4 min.", "r²SCAN relaxation in a fixed cell (20 atoms, 60 k-points, cell with vacuum, 5 steps): 5 s on one H100 GPU.", "r²SCAN single point, 5 runs: from 18 s (12 atoms, 225 k-points, cell with vacuum) to 91 s (20 atoms, 135 k-points, cell with vacuum) on 4 vCPUs, summing to 4.6 min.", "r²SCAN single point, 3 runs: from 43 s (8 atoms, 1,512 k-points) to 2.0 min (40 atoms, 72 k-points, cell with vacuum) on 16 vCPUs (AMD EPYC), summing to 3.7 min.", "Together these used 3.1 vCPU-hours and 5 s of an H100.", "These runs were for 4 cuts of its faces together."]}}